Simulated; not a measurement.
{"formula": "Rb2NaPaS4", "space_group": "P2/m", "property": "orbital make-up of the electronic states", "method": {"name": "r²SCAN+rVV10, with Löwdin's projections of the states", "program": "our DFT code", "known_error": "In our tests on 61 crystals, our DFT code and VASP agreed within 0.05 eV on a centre and 1 point on a share nine times in ten, but another choice of orbitals often changes a share by 10 to 60% of itself, and typically moves a centre by 0.1 eV, or by 0.3 for an early metal's d and 0.7 for a metal's p."}, "notes": ["Our DFT code projects the states on free atoms' orbitals, made orthogonal by Löwdin's method, and our own script averages over energy, so counts and shares are approximate.", "A shell's centre is the mean energy of the middle 80% of its filled states, over all its element's atoms, and its marks are the means around their 10% and 90% points. Its count includes its share of the bonds, so a formally empty shell has one too.", "Energies are from the valence-band top, and states are counted down to −12 eV, or −17 for Rb 4p, Pa 6d and S 3p. A shell may have gaps between its marks, so its centre is a mean and needn't be a level. Weight in a distant band can pull a mark far out, and the centre too.", "In reality the 5f states of Pa are much changed by spin–orbit coupling and by correlation, which are left out, so their figures are only a rough guide.", "The shares of the highest filled and the lowest empty state are means over any states that are degenerate with them. Those within 0.3 eV can differ, since a flatter band nearby can outweigh that state.", "The rest of the states lies in shells that aren't named, such as most elements' outer s, or in no orbital, as between the atoms. Most metals' empty p shells aren't projected on, so their neighbours' counts and shares take in part of that weight.", "The d shell of Pa is wide enough to take in part of the neighbours' states, so its weight in the filled states can be too high.", "These states are calculated without spin–orbit coupling, which would split Rb 4p.", "The remaining notes are on the crystal's structure and ground state.", "Few compounds of Pa have been made, so a missing competing phase is likelier than usual.", "The gap in r²SCAN+rVV10 is typically 20 to 30% too narrow, by our tests.", "With spin–orbit coupling a gap in r²SCAN+rVV10 is usually too narrow, so it needn't be nearer the real one than the gap without."], "values": {"filled_shells": {"Rb 4p": {"electrons_per_atom": 6.0, "centre_eV": -10.31, "lower_mark_eV": -11.1, "upper_mark_eV": -9.6}, "Pa 6d": {"electrons_per_atom": 2.7, "centre_eV": null, "lower_mark_eV": null, "upper_mark_eV": -1.3}, "Pa 5f": {"electrons_per_atom": 1.7, "centre_eV": -0.95, "lower_mark_eV": -2.9, "upper_mark_eV": -0.4}, "S 3p": {"electrons_per_atom": 4.8, "centre_eV": -1.37, "lower_mark_eV": -2.7, "upper_mark_eV": -0.4}}, "shares_within_0.3_eV_of_the_valence_band_top_percent": {"S 3p": 94, "Pa 5f": 3, "Pa 6d": 1, "the rest": 2}, "shares_within_0.3_eV_of_the_conduction_band_bottom_percent": {"Pa 5f": 94, "S 3p": 2, "Pa 6d": 2, "the rest": 2}, "shares_of_the_highest_filled_state_percent": {"S 3p": 97, "Pa 6d": 1, "the rest": 2}, "shares_of_the_lowest_empty_state_percent": {"Pa 5f": 96, "S 3p": 1, "the rest": 3}}, "structure": {"cell": {"a": 7.056, "b": 4.163, "c": 7.88, "beta": 107.2}, "sites": [["Rb", "1a", 0, 0, 0], ["Rb", "1e", 0.5, 0.5, 0], ["Na", "1f", 0, 0.5, 0.5], ["Pa", "1g", 0.5, 0, 0.5], ["S", "2m", 0.2666, 0, 0.6941], ["S", "2n", 0.2883, 0.5, 0.309]], "relaxed_in": "r²SCAN+rVV10", "starting_structure": "a calculated one from the Alexandria database"}, "ground_state": {"method": "r²SCAN+rVV10", "program": "our DFT code", "energy_above_hull_meV_per_atom": 20, "magnetic_order": "none"}, "notes_on_the_results": {"notes": ["Part of Pa 6d lies far down, among the s bands, which pull its lower mark down to −11.5 eV, and can pull its centre too, which comes out at −3.77 eV, so neither is given as a value.", "The highest energy at which Rb 4p holds most of the states is −9.29 eV, and the next band begins 6.10 eV above that."]}, "run_times": {"this_property": ["Our DFT code, r²SCAN+rVV10 single point with density of states (8 atoms, 96 k-points, 936-point k-mesh for the density of states): 15 s on 16 vCPUs (AMD EPYC)."]}}